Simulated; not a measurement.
{"series": "Fluorite oxides with 6 Tb on cation sites and 3 anion vacancies, in a cell of 32 formula units, stress-free", "what_changes": "the host", "about": "These values are gathered from the members' own records, and the series may have further members that aren't given here. A pair of members is compared in the methods that have both. The methods disagree on it if two put it in opposite orders, each by more than any stated margin, and it's otherwise too close to tell if one is within that margin. Signs are counted likewise. A percentage is null where the mean size is within the margin. Agreement between methods doesn't show that they're right.", "quantities": [{"quantity": "the monoclinic (P2₁/c) phase's energy over the polar phase's, in meV per formula unit"}, {"quantity": "the tetragonal (P4₂/nmc) phase's energy over the polar phase's, in meV per formula unit"}, {"quantity": "the polar phase's gap, in eV", "methods_and_checks": ["DFT, from structures that the learned potential PET-MAD proposed. Each semilocal functional has its own relaxations, and any other method is a single point on those of r²SCAN+rVV10. The gap counts a defect's level. The nearest checks against measurements follow. The HSE06 gap, against a film of Hf0.5Zr0.5O2: 6% too high on 1 value (mark 10%). This met our marks."], "members": [{"member": "Hf0.5Zr0.5O2", "note": "The polar phase isn't kept in LDA. Its own record lists a doubt. The cell that is listed as the polar phase is strongly distorted, and lies 33% of the way to the antipolar phase. Of two searches for the stress-free polar phase, before any neutral vacancy was added, the less distorted cell was kept, which lay 33% of the way to another phase or variant. The other, at 38%, was 23 meV per formula unit lower in r²SCAN+rVV10.", "r²SCAN+rVV10": 4.22, "r²SCAN": 4.26, "PBEsol": 3.75, "HSE06": 5.3}, {"member": "HfO2", "note": "The polar phase isn't kept in PBEsol and LDA. Its own record lists a doubt. The cell that is listed as the polar phase is strongly distorted, and lies 37% of the way to the antipolar phase.", "r²SCAN+rVV10": 4.58, "r²SCAN": 4.61, "HSE06": 5.72}, {"member": "ZrO2", "note": "The polar phase isn't kept in LDA. Its own record lists a doubt. The cell that is listed as the polar phase is strongly distorted, and lies 36% of the way to the tetragonal phase. Of two searches for the stress-free polar phase, before any neutral vacancy was added, the less distorted cell was kept, which lay 36% of the way to another phase or variant. The other, at 42%, was 11 meV per formula unit lower in r²SCAN+rVV10.", "r²SCAN+rVV10": 3.9, "r²SCAN": 3.93, "PBEsol": 3.47, "HSE06": 5.02}], "agreement": {"margin": 0.03, "all methods": {"on_each_member's_sign": {"agree": 3, "disagree": 0}, "on_each_pair's_order": {"agree": 3, "disagree": 0}}, "r²SCAN against r²SCAN+rVV10": {"on_each_member's_sign": {"agree": 3, "disagree": 0}, "on_each_pair's_order": {"agree": 3, "disagree": 0}, "mean_difference": 0.0333, "mean_absolute_difference_as_percent_of_the_mean_size": 0.8, "mean_absolute_difference_in_changes_between_members_as_percent_of_their_mean_size": 1.5}, "HSE06 against r²SCAN+rVV10": {"on_each_member's_sign": {"agree": 3, "disagree": 0}, "on_each_pair's_order": {"agree": 3, "disagree": 0}, "mean_difference": 1.11, "mean_absolute_difference_as_percent_of_the_mean_size": 26.3, "mean_absolute_difference_in_changes_between_members_as_percent_of_their_mean_size": 8.8}, "PBEsol against r²SCAN+rVV10": {"on_each_member's_sign": {"agree": 2, "disagree": 0}, "on_each_pair's_order": {"agree": 1, "disagree": 0}, "mean_difference": -0.45, "mean_absolute_difference_as_percent_of_the_mean_size": 11.1, "mean_absolute_difference_in_changes_between_members_as_percent_of_their_mean_size": 12.5}}}]}